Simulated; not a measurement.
{"formula": "Sc4Ag3Zn2", "space_group": "C2/m", "property": "relaxed structure and formation energy", "method": {"name": "r²SCAN", "program": "dft", "known_error": "On alloys and other crystals with few anions or none in our tests, it missed measured formation enthalpies by 0.05 eV per atom and volumes by 1.5% on average. Its competing phases and elements may have used any of our builds. Put on one zero, their energies agreed within 0.13 meV per atom in nine of ten, but about one magnetic run in fifty ended in another state."}, "notes": ["A learned potential took the relaxation's first steps, and DFT finished it. No distortion of lower symmetry was looked for, except any that an order of spins or orbitals brings, so the crystal may be unstable against one.", "The hull is built from a list of measured and predicted phases of these elements, in the same method. Most of those were relaxed by a learned potential and then loosely by DFT, which in a few left the potential's cell as it was.", "In our tests the cohesive energies of 22 transition metals missed by 0.4 eV per atom on average, and a compound carries its elements' errors in proportion.", "The states at the Fermi level are averaged over about 0.1 eV.", "A label such as Sc1 counts that element's sites, in the structure's order.", "The formation energy is relative to hcp Sc (ferromagnetic in r²SCAN, unlike the real metal; the moments lower that metal by about 40 meV per Sc atom), fcc Ag and hcp Zn.", "Our list of phases has no other structure of this formula, so none was compared."], "caution": "Some of these results are doubtful; see the notes after them.", "values": {"formation_energy_eV_per_atom": -0.247, "energy_above_hull_meV_per_atom": 92, "cohesive_energy_eV_per_atom": 3.32, "band_gap_eV": 0.0, "states_at_fermi_level_per_eV_per_atom": 0.61, "unenhanced_sommerfeld_coefficient_mJ_per_K2_per_mol_of_atoms": 1.45, "density_g_per_cm3": 6.18, "volume_Å3_per_atom": 18.93, "magnetic_order": "ferromagnetic", "kind_of_order_is_decided_in_this_method": false, "net_moment_μB_per_formula_unit": 0.74, "dimensions_of_bonding": 3, "is_polar": false, "nearest_neighbours_Å": {"Ag–Zn": 2.76, "Sc–Ag": 2.83}, "neighbours": {"Sc1": "7 Ag (4 at 2.83 to 2.96 and 3 at 3.35 to 3.37 Å), 3 Zn at 2.87 Å and 4 Sc (1 at 3.01, 1 at 3.33 and 2 at 3.34 Å)", "Sc2": "4 Ag (1 at 2.90, 2 at 2.91 and 1 at 2.96 Å), 4 Zn (1 at 2.94, 2 at 2.95 and 1 at 2.96 Å) and 6 Sc (2 at 3.33 and 4 at 3.34 Å)", "Ag1": "8 Sc (2 at 2.83, 2 at 2.90 and 4 at 2.91 Å) [cube]", "Ag2": "4 Zn (1 at 2.76, 1 at 3.33 and 2 at 3.35 Å), 3 Ag at 2.88 Å and 7 Sc (4 at 2.95 to 2.96 and 3 at 3.35 to 3.37 Å)", "Zn": "7 Ag (1 at 2.76 and 6 at 3.33 to 3.41 Å) and 7 Sc at 2.87 to 2.96 Å"}, "lowest_mixture_of_other_formulas": [{"formula": "Sc3AgZn2", "space_group": "P4/mmm", "share_of_atoms": 0.667, "formation_energy_eV_per_atom": -0.363, "structure_is_from": "Alexandria"}, {"formula": "ScAg2", "space_group": "I4/mmm", "share_of_atoms": 0.333, "formation_energy_eV_per_atom": -0.292, "structure_is_from": "the Materials Project"}], "energy_above_that_mixture_meV_per_atom": 92}, "structure": {"cell": {"a": 8.238, "b": 4.766, "c": 8.679, "beta": 89.79}, "sites": [["Sc", "4i", -0.001, 0, 0.3266], ["Sc", "4i", 0.333, 0, 0.1089], ["Ag", "2a", 0, 0, 0], ["Ag", "4i", 0.3332, 0, 0.4503], ["Zn", "4i", 0.3344, 0, 0.7681]], "relaxed_in": "r²SCAN", "before_relaxation": {"source": "a calculated one from the Alexandria database", "space_group": "C2/m", "cell": {"a": 8.451, "b": 4.711, "c": 8.736, "beta": 93.07}, "sites": [["Sc", "4i", 0.0131, 0, 0.3273], ["Sc", "4i", 0.3377, 0, 0.1091], ["Ag", "2a", 0, 0, 0], ["Ag", "4i", 0.3366, 0, 0.4476], ["Zn", "4i", 0.3191, 0, 0.768]]}}, "notes_on_the_results": {"notes": ["The crystal's structure is within 0.1 Å of space group P-3m1.", "The magnetic order is undecided, since the lowest states are too close to rank with confidence. DFT often gives a metal weak moments that the real one lacks, so this one's may not be real."]}, "run_times": {"relaxation_and_ground_state": ["The learned potential PET-MAD, first guess at the structure, which DFT may not use (9 atoms): 13 s on 4 vCPUs (Intel Xeon).", "r²SCAN single point, 2 runs (9 atoms): 22 s (64 k-points, spin-polarised) and 23 s (256 k-points, light settings) on 4 vCPUs (Intel Xeon).", "r²SCAN single point, 13 runs: from 7 s (9 atoms, 540 k-points) to 1.7 min (18 atoms, 128 k-points, spin-polarised, light settings) on 16 vCPUs, summing to 7.1 min.", "r²SCAN relaxation, 8 runs: from 13 s (9 atoms, 256 k-points, 7 steps) to 3.2 min (18 atoms, 128 k-points, spin-polarised, 6 steps) on 16 vCPUs, summing to 10 min.", "r²SCAN single point with band energies (9 atoms, 576 k-points, bands at 341 k-points, spin-polarised): 37 s on 16 vCPUs (Intel Xeon).", "Together these used 4.9 vCPU-hours."]}}